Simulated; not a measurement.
{"formula": "CuHg2AlS4", "space_group": "I-4", "property": "spin–orbit splittings at the band edges", "method": {"name": "r²SCAN with spin–orbit coupling", "program": "dft", "known_error": "In our tests on 11 semiconductors with no atom heavier than tellurium, r²SCAN's split-off energies were typically 5% under the measured ones (in Carrier and Wei, arXiv:cond-mat/0403409), while its gaps are usually too narrow, and its spin splittings have had only one test against measurement (Sakano et al., arXiv:1205.3005)."}, "notes": ["The bands, and so the gap, were made self-consistent with spin–orbit coupling, with no atom moved.", "The remaining notes are on the crystal's structure and ground state.", "r²SCAN puts Cu's and Ag's filled d levels too high, so such a compound's gap is typically 0.6 to 1.1 eV too narrow, and can close."], "caution": "Some of these results are doubtful; see the notes after them.", "structure": {"cell": {"a": 5.647, "c": 10.941}, "sites": [["Cu", "2a", 0, 0, 0], ["Hg", "2b", 0, 0, 0.5], ["Hg", "2c", 0, 0.5, 0.25], ["Al", "2d", 0, 0.5, 0.75], ["S", "8g", 0.2056, 0.2531, 0.8745]], "relaxed_in": "r²SCAN", "starting_structure": "a calculated one from the Alexandria database"}, "values": {"r²SCAN_gap_without_the_coupling_eV": 0.5, "r²SCAN_gap_with_the_coupling_eV": 0.47, "valence_top_at": "Γ", "conduction_bottom_at": "Γ", "valence_spin_splitting_meV": 1, "valence_spin_splitting_coefficient_α_eV_Å": 0.13, "conduction_spin_splitting_meV": 0, "conduction_spin_splitting_coefficient_α_eV_Å": "under 0.05"}, "ground_state": {"method": "r²SCAN", "program": "dft", "energy_above_hull_meV_per_atom": 16, "magnetic_order": "none"}, "notes_on_the_results": {"notes": ["r²SCAN's gap with the coupling, 0.47 eV, is well under HSE06's with spin–orbit coupling, 1.32, which can make the spin splittings many times too large.", "Without the coupling, the valence edge at Γ has three levels within 105 meV. With it, the second pair of levels there lies 58 meV lower than the first, and the third 142 meV lower. The closest fit to one threefold level has a split-off energy of 72 meV, with the reverse of the coupling's sign in p orbitals. That doesn't count as a value, since unrelated levels can fit an energy so far under their spread by chance.", "Without the coupling, the conduction edge isn't a threefold level that lies clear of the other bands, so it gets no split-off energy.", "Spins at the valence edge: the band's two branches lie 1.1 meV apart. The edge lies 0.004 Å⁻¹ from Γ, where time reversal makes them meet, and under 1 meV higher than the band there. Near Γ they part by 2αk, with a linear coefficient α of 0.13 eV Å across [0 0 1] and next to nothing along it. The two branches carry next to no spin. What they have is about 6% of a full spin, and its share on one axis, 50%, doesn't count.", "Spins at the conduction edge: the band's two branches lie within 1 meV of each other. Near Γ they have no splitting that is linear in k, or one with a coefficient under 0.05 eV Å."]}, "run_times": {"this_property": ["r²SCAN+SOC single point with band energies (8 atoms, 5×5×5 k-mesh, with a search for the band edges): 46 s on 16 vCPUs (AMD EPYC)."]}}